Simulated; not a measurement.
{"formula": "SrErInCl6", "space_group": "P-31c", "property": "band gap", "method": {"name": "HSE06, without phonons or spin–orbit coupling", "program": "our DFT code"}, "notes": ["Real 4f levels can lie within the gap, and absorb light below it.", "The gap with spin–orbit coupling isn't calculated, since our PAW files with 4f electrons in the core are only scalar-relativistic.", "Spin–orbit coupling, which is left out, may narrow this gap.", "The remaining notes are on the crystal's structure and ground state.", "Er is calculated as trivalent, with its 4f electrons held in the core, so their moment and levels are left out. Its PAW file is pslibrary's, regenerated with an added f projector that was set by agreement with VASP."], "values": {"band_gap_eV": 4.54, "gap_type": "indirect, but nearly direct", "valence_top_at": "Γ", "conduction_bottom_at": "M", "least_direct_gap_eV": 4.56, "least_direct_gap_at": "Γ", "band_gap_with_spin_orbit_eV": null}, "structure": {"cell": {"a": 7.271, "c": 12.502}, "sites": [["Sr", "2c", "1/3", "2/3", 0.25], ["Er", "2d", "2/3", "1/3", 0.25], ["In", "2b", 0, 0, 0], ["Cl", "12i", 0.0283, 0.3835, 0.6304]], "relaxed_in": "r²SCAN+rVV10", "starting_structure": "a calculated one from the Alexandria database"}, "ground_state": {"method": "r²SCAN+rVV10", "program": "our DFT code", "energy_above_hull_meV_per_atom": 56, "band_gap_eV": 3.89, "magnetic_order_without_4f_moments": "none"}, "notes_on_the_results": {"on_the_method": {"known_error": "In our tests on ten ionic halides to which it gave 4 to 6 eV, HSE06 was 1.1 to 2.6 eV narrower than the measured band gap."}}, "run_times": {"this_property": ["Our DFT code, HSE06 single point with band energies (18 atoms, 12 k-points, bands at 3 k-points): 93 s on 16 vCPUs (Intel Xeon)."]}}